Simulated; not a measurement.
{"formula": "EuCl3", "space_group": "P2_1/m", "property": "magnetic ordering temperature, exchange couplings and magnons", "method": {"name": "r²SCAN+U (U = 5.4 eV on Eu) linear response, with a classical Monte Carlo", "program": "The DFT code and UppASD 6.0.2", "known_error": "Our tests had too few crystals with such spins to give its error."}, "notes": ["The spins are turned slightly, with all the electrons free to relax, and the energy is mapped on E = −Σ J e·e over pairs of unit vectors, so a positive J favours parallel spins.", "The response is on a k-mesh of 150 points, with 92 empty bands and a smearing of 0.05 eV.", "The Curie–Weiss temperature is much rougher than an ordering temperature, and can have the wrong sign where couplings compete.", "With the same couplings, quantum spins S would have mean-field and Curie–Weiss temperatures (S + 1)/S times as large as these classical ones.", "The model leaves out the spins' dipolar energy, which matters where they order at a few kelvin.", "With a U the couplings and magnons may still be too strong. Classical spins order too low, which can hide that in the temperature.", "The remaining notes are on the crystal's structure and ground state.", "r²SCAN puts Eu's filled 4f levels too high, which narrows the gap of a compound of divalent Eu or closes it, and its volume can be 5% too small. It also binds trivalent Eu too weakly, by about 0.6 eV for each Eu atom beyond its usual error, in our test against measurement.", "Beside the open 4f shell of trivalent Ce, Eu or Yb, the gap in r²SCAN+rVV10 usually opens at the 4f levels, and was 4 to 8 times too narrow in our tests on five oxides.", "r²SCAN+rVV10 can choose the wrong magnetic order, or give one to a crystal that really has none."], "caution": "Some of these results are doubtful; see the notes after them.", "values": {"curie_temperature_K": null}, "structure": {"cell": {"a": 7.279, "b": 4.193, "c": 7.412, "beta": 119.69}, "sites": [["Eu", "2e", 0.1658, 0.25, 0.3297], ["Cl", "2e", 0.1155, 0.25, 0.9136], ["Cl", "2e", 0.579, 0.25, 0.6988], ["Cl", "2e", 0.8055, 0.25, 0.3939]], "relaxed_in": "r²SCAN+rVV10", "starting_structure": "a calculated one from the Materials Project"}, "ground_state": {"method": "r²SCAN+rVV10", "program": "dft", "energy_above_hull_meV_per_atom": 31, "magnetic_order": "ferromagnetic"}, "notes_on_the_results": {"notes": ["None of the figures below is given as a value, since its Eu has the moment of the trivalent ion, whose real orbital moment cancels its spin, so that the real crystal may lack the model's spins on Eu.", "In this calculation it is an insulator. That is judged on a k-mesh, between whose points so narrow a gap may close. Its spins are Eu 5.99 μB, with what they induce around them.", "The chief couplings in meV, each with the first atom's number of such neighbours: Eu–Eu +0.21 (2 at 4.19 Å), +0.21 (2 at 4.72 Å), +0.17 (2 at 4.73 Å), +0.38 (2 at 4.76 Å), −0.01 to +0.02 (6 at 7.59 Å), −0.02 (6 at 8.40 Å).", "All of one atom's couplings add up to: Eu +1.81 meV. The model fades them out between 7 and 14 Å, and each sum is of the faded ones, though the chief couplings are given whole.", "In the model this order is stable against every small turn, so no spiral, canting or other order lies lower.", "In a classical Monte Carlo (UppASD) it orders at 4.6 K, against 7.0 K in mean field. The Curie–Weiss temperature is +7.0 K.", "Magnons, by UppASD's linear spin-wave theory without anisotropy: their band is 1.0 meV wide, and the stiffness D of ħω = Dq² is 1.6 meV Å², the geometric mean of three principal values that run from 1.1 to 2.0. That is an exchange stiffness A of 0.04 pJ/m.", "In our tests this response put near neighbours' couplings up to about 4 meV too far in favour of the order that it started from. With couplings as weak as these, that can decide whether the order is stable, and raise its temperature and its magnons' energies and speeds.", "The remaining notes are on the crystal's structure and ground state.", "Its Eu has a moment of about 6 μB, which marks it as trivalent, or nearly so. The real trivalent ion has no moment in its ground state, since its orbital moment, which is left out here, cancels its spin. r²SCAN+rVV10 also puts its one empty majority-spin 4f level at or just above the Fermi level, which closes any real gap or makes it far too narrow."]}, "run_times": {"this_property": ["r²SCAN+U single point (8 atoms, 105 k-points, spin-polarised, light settings): 14 s on 4 vCPUs (AMD EPYC).", "r²SCAN+U single point with exchange couplings (8 atoms, 150 k-points, spin-polarised): 2.9 min on 16 vCPUs (AMD EPYC).", "UppASD, classical Heisenberg Monte Carlo temperature scan with the model's ground state and spin waves (2 spins and 114 couplings per cell, supercells of some thousands of spins): 16 s on 16 vCPUs (Intel Xeon).", "Together these used 51 vCPU-minutes."]}}